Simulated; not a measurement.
{"formula": "TlFe2Cl6", "space_group": "C2", "property": "magnetic ordering temperature, exchange couplings and magnons", "method": {"name": "r²SCAN+U+rVV10 (U = 2.5 eV on Fe) fit to collinear orders' energies, with a classical Monte Carlo", "program": "The DFT code and UppASD 6.0.2", "known_error": "On oxides and fluorides with a U it was mostly too low, and came within a quarter of the measured ordering temperature for 7 of 9 in our first test but only 1 of 11 in a second, where it gave 0.1 to 2 times the measured one, and it was far too high for a ferromagnetic iodide."}, "notes": ["The couplings are from the energies of collinear orders, with the relaxed crystal held. 20 runs were made, in cells of up to 72 atoms. The k-meshes have 6 to 12 points.", "The magnons are from linear spin-wave theory without anisotropy.", "The Curie–Weiss temperature is much rougher than an ordering temperature, and can have the wrong sign where couplings compete.", "A coupling's neighbours are the number of such pairs that an atom of its first site has, on average.", "With a U the couplings and magnons may still be too strong. Classical spins order too low, which can hide that in the temperature.", "An element's sites are numbered as they come in the structure.", "The values leave out spin–orbit coupling.", "The remaining notes are on the crystal's structure and ground state.", "In our tests on five chlorides and bromides, the gap in r²SCAN with a U was up to 1.5 eV too narrow.", "r²SCAN+U+rVV10 can choose the wrong magnetic order, or give one to a crystal that really has none.", "With a U, an order of the d orbitals can distort a crystal far more than it really does."], "caution": "Some of these results are doubtful; see the notes after them.", "values": {"neel_temperature_K": 28, "mean_field_temperature_K": 73, "curie_weiss_temperature_K": -72, "model_keeps_the_order": true, "magnon_bandwidth_meV": 8.8, "fastest_magnon_speed_km_per_s": 3.5, "slowest_magnon_speed_km_per_s": 1.4, "mean_spins_with_what_they_induce_μB": {"Fe2": 4.0, "Fe1": 5.0}, "chief_couplings": [{"pair": "Fe2–Fe1", "distance_Å": 3.73, "neighbours": 1, "spins": "opposed", "J_meV": -5.8}, {"pair": "Fe2–Fe1", "distance_Å": 3.91, "neighbours": 1, "spins": "opposed", "J_meV": -10.6}, {"pair": "Fe2–Fe1", "distance_Å": 5.7, "neighbours": 1, "spins": "opposed", "J_meV": -0.6}, {"pair": "Fe2–Fe1", "distance_Å": 5.76, "neighbours": 1, "spins": "opposed", "J_meV": -0.38}, {"pair": "Fe1–Fe1", "distance_Å": 4.89, "neighbours": 1, "spins": "opposed", "J_meV": -2.1}, {"pair": "Fe2–Fe2", "distance_Å": 5.02, "neighbours": 1, "spins": "opposed", "J_meV": -0.8}]}, "structure": {"cell": {"a": 12.792, "b": 13.916, "c": 6.065, "beta": 97.38}, "sites": [["Tl", "2a", 0, 0, 0], ["Tl", "2b", 0, 0.2415, 0.5], ["Fe", "4c", 0.1905, 0.6966, 0.9885], ["Fe", "4c", 0.1939, 0.5296, 0.4711], ["Cl", "4c", 0.1007, 0.412, 0.2966], ["Cl", "4c", 0.1194, 0.8225, 0.8192], ["Cl", "4c", 0.1292, 0.0332, 0.482], ["Cl", "4c", 0.1327, 0.5588, 0.8258], ["Cl", "4c", 0.1363, 0.201, 0.9883], ["Cl", "4c", 0.1411, 0.6883, 0.3294]], "relaxed_in": "r²SCAN+U+rVV10 (U = 2.5 eV on Fe)", "starting_structure": "a calculated one from the Open Quantum Materials Database"}, "ground_state": {"method": "r²SCAN+U+rVV10", "program": "dft", "energy_above_hull_meV_per_atom": 98, "magnetic_order": "antiferromagnetic"}, "notes_on_the_results": {"notes": ["They are fitted to E = −Σ J e·e over pairs of unit vectors, so a positive J favours parallel spins. There are 7 couplings, out to 5.8 Å, which take in those of longer bonds. Of the couplings, 1 is too small to tell from none, and taken as none. The fit misses the energies by 0.38 meV per spin, where those energies span 19 meV per spin. So large a misfit could hide weak couplings that matter, so the results are rough.", "All of one atom's couplings add up to: Fe2 +18.1, Fe1 +19.5 meV. In such a sum each counts as positive where it favours this order. In the model, parallel spins lie 19 meV per spin above this order, with the structure held.", "In the model this order is stable against every small turn, so no spiral, canting or other order lies lower.", "With the same couplings, quantum spins that all had one S would have mean-field and Curie–Weiss temperatures (S + 1)/S times as large as these classical ones. But the model's moments differ in size, and if the real spins do too, no such factor holds.", "The remaining notes are on the crystal's structure and ground state.", "The crystal's relaxation began in space group C2/c with 18 atoms in the primitive cell, and didn't keep that symmetry."]}, "run_times": {"this_property": ["r²SCAN+U+rVV10 single point, 20 runs (spin-polarised): from 22 s (36 atoms, 12 k-points) to 2.9 min (72 atoms, 6 k-points) on 16 vCPUs (Intel Xeon), summing to 26 min.", "UppASD, classical Heisenberg Monte Carlo temperature scan with the model's ground state and spin waves (8 spins and 20 couplings per cell, supercells of some thousands of spins): 18 s on 16 vCPUs (AMD EPYC).", "Together these used 6.9 vCPU-hours."]}}